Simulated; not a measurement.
{"formula": "C12H14N2S6", "space_group": "P-1", "property": "orbital make-up of the electronic states", "method": {"name": "r²SCAN+rVV10, with Löwdin's projections of the states", "program": "our DFT code", "known_error": "In our tests on 61 crystals, our DFT code and VASP agreed within 0.05 eV on a centre and 1 point on a share nine times in ten, but another choice of orbitals often changes a share by 10 to 60% of itself, and typically moves a centre by 0.1 eV, or by 0.3 for an early metal's d and 0.7 for a metal's p."}, "notes": ["Our DFT code projects the states on free atoms' orbitals, made orthogonal by Löwdin's method, and our own script averages over energy, so counts and shares are approximate.", "A shell's centre is the mean energy of the middle 80% of its filled states, over all its element's atoms, and its marks are the means around their 10% and 90% points. Its count includes its share of the bonds, so a formally empty shell has one too.", "Energies are from the valence-band top, and states are counted down to −12 eV. A shell may have gaps between its marks, so its centre is a mean and needn't be a level. Weight in a distant band can pull a mark far out, and the centre too.", "The shares of the highest filled and the lowest empty state are means over any states that are degenerate with them. Those within 0.3 eV can differ, since a flatter band nearby can outweigh that state.", "The rest of the states lies in shells that aren't named, such as most elements' outer s, or in no orbital, as between the atoms."], "caution": "Some of these results are doubtful; see the notes after them.", "structure": {"cell": {"a": 4.263, "b": 7.075, "c": 12.701, "alpha": 90.79, "beta": 97.17, "gamma": 97.72}, "sites": [["C", "2i", 0.0272, 0.4453, 0.2827], ["C", "2i", 0.0567, 0.2538, 0.4488], ["C", "2i", 0.2447, 0.3645, 0.37], ["C", "2i", 0.2632, 0.42, 0.1146], ["C", "2i", 0.3528, 0.7134, 0.2067], ["C", "2i", 0.4568, 0.5338, 0.0465], ["H", "2i", 0.0936, 0.6585, 0.514], ["H", "2i", 0.0884, 0.4411, 0.6862], ["H", "2i", 0.0984, 0.8692, 0.5905], ["H", "2i", 0.1518, 0.6676, 0.7559], ["H", "2i", 0.217, 0.201, 0.5122], ["H", "2i", 0.3854, 0.2701, 0.3331], ["H", "2i", 0.4117, 0.4826, 0.4097], ["N", "2i", 0.2085, 0.5282, 0.2001], ["S", "2i", 0.127, 0.1911, 0.0948], ["S", "2i", 0.3399, 0.8726, 0.3005], ["S", "2i", 0.4387, 0.2334, 0.9027]], "relaxed_in": "r²SCAN+rVV10", "starting_structure": "a measured one from the Crystallography Open Database"}, "values": {"filled_shells": {"C 2p": {"electrons_per_atom": 2.7, "centre_eV": -5.35, "lower_mark_eV": -9.6, "upper_mark_eV": -2.7}, "H 1s": {"electrons_per_atom": 0.7, "centre_eV": -5.16, "lower_mark_eV": -10.0, "upper_mark_eV": -2.9}, "N 2p": {"electrons_per_atom": 3.0, "centre_eV": -6.55, "lower_mark_eV": -10.9, "upper_mark_eV": -1.3}, "S 3p": {"electrons_per_atom": 4.0, "centre_eV": -2.56, "lower_mark_eV": -6.4, "upper_mark_eV": -0.4}}, "shares_within_0.3_eV_of_the_valence_band_top_percent": {"S 3p": 87, "C 2p": 6, "N 2p": 3, "the rest": 4}, "shares_within_0.3_eV_of_the_conduction_band_bottom_percent": {"S 3p": 57, "C 2p": 39, "N 2p": 1, "the rest": 2}, "shares_of_the_highest_filled_state_percent": {"S 3p": 88, "C 2p": 4, "N 2p": 4, "the rest": 4}, "shares_of_the_lowest_empty_state_percent": {"S 3p": 55, "C 2p": 42, "the rest": 2}}, "ground_state": {"method": "r²SCAN+rVV10", "program": "our DFT code", "energy_above_hull_meV_per_atom": 166, "magnetic_order": "none"}, "notes_on_the_results": {"notes": ["What a shell has below the lowest energy that is counted, as in the 2s bands of N, O and F, is left out, so its count can be short. That limit may run through a band here, so the marks and centres of N 2p may depend on it.", "The remaining notes are on the crystal's structure and ground state.", "In our tests on crystals of molecules, so narrow a gap in r²SCAN+rVV10 was typically 25 to 40% narrower than HSE06's, which may itself be too narrow."]}, "run_times": {"this_property": ["Our DFT code, r²SCAN+rVV10 single point with density of states (34 atoms, 84 k-points, 520-point k-mesh for the density of states): 96 s on 16 vCPUs (Intel Xeon)."]}}